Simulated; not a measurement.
{"formula": "Ti3CuGa2", "space_group": "Cmmm", "property": "plasma frequency and Fermi velocity", "method": {"name": "r²SCAN", "program": "The DFT code and BoltzTraP2 26.3.1", "known_error": "In our tests on 28 metals, its plasma frequencies missed the measured ones by 13% in the median and were mostly too high, most of all in the magnets Fe and FeSn, at 1.7 and 2.6 times the measured."}, "notes": ["BoltzTraP2 interpolated the bands from 1326 irreducible k-points. The sums over the Fermi surface are at 300 K, without spin–orbit coupling. The plasma frequency is Drude's, unscreened. All electrons are taken to have one mean free path λ, which isn't calculated. Correlations that make electrons heavier are left out.", "These are the figures of the magnetic order that is given, and can change much with that order.", "The remaining notes are on the crystal's structure and ground state.", "r²SCAN can give a metal moments that are too large, or that the real one lacks, and can choose the wrong order."], "values": {"plasma_frequency_eV": 3.86, "rms_fermi_velocity_1e5_m_per_s": 4.37, "resistivity_times_mean_free_path_1e-16_ohm_m2": 15.2, "lowest_plasma_frequency_eV": 2.61, "highest_plasma_frequency_eV": 4.55, "resistivity_times_mean_free_path_along_best_axis_1e-16_ohm_m2": 11.2, "resistivity_times_mean_free_path_along_worst_axis_1e-16_ohm_m2": 25.2}, "structure": {"cell": {"a": 3.942, "b": 11.889, "c": 3.891}, "sites": [["Ti", "2a", 0, 0, 0], ["Ti", "4i", 0, 0.3344, 0], ["Cu", "2c", 0.5, 0, 0.5], ["Ga", "4j", 0, 0.1612, 0.5]], "relaxed_in": "r²SCAN", "starting_structure": "a calculated one from the Alexandria database"}, "ground_state": {"method": "r²SCAN", "program": "dft", "energy_above_hull_meV_per_atom": 23, "magnetic_order": "antiferromagnetic"}, "notes_on_the_results": {"notes": ["The plasma frequency is 4.55 eV along a, 4.14 along b and 2.61 along c, with a root mean square of 3.86. On their own k-mesh, these sums have 0.45 states per eV and atom at the Fermi level.", "The resistivity times λ is 11.2 × 10⁻¹⁶ Ω m² along a, 14.5 along b and 25.2 along c, with a harmonic mean of 15.2."]}, "run_times": {"this_property": ["r²SCAN single point with band energies, 8 runs (12 atoms, 540 k-points, spin-polarised): from 29 s (bands at 81 k-points) to 54 s (bands at 663 k-points) on 16 vCPUs (AMD EPYC), summing to 6.2 min.", "BoltzTraP2, band interpolation and Boltzmann transport, 4 runs (12 atoms, 18 bands): from 5 s (81 irreducible k-points) to 14 s (1,326 irreducible k-points) on 4 vCPUs (AMD EPYC), summing to 31 s.", "Together these used 1.7 vCPU-hours."]}}